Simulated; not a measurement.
{"formula": "Ag3AuSe2", "space_group": "I4_132", "property": "Bader charges", "method": {"name": "r²SCAN, with Bader's analysis of the density", "program": "our DFT code", "known_error": "In our tests on over 100 crystals, our DFT code's and VASP's mean charges of an element differed by 0.01 e in the median, and by about 0.3 e at most, in perchlorates, where our DFT code's match a calculation with all the electrons."}, "notes": ["A Bader charge is not an oxidation state: in a salt it's usually smaller, and in an alloy it also counts how the atoms share the space.", "Our own script averages the atoms' charges, and gives any maximum of the density on a bond between two like atoms of a non-metal or metalloid to those atoms.", "The values leave out spin–orbit coupling.", "The remaining notes are on the crystal's structure and ground state.", "r²SCAN puts Cu's and Ag's filled d levels too high, so such a compound's gap is typically 0.6 to 1.1 eV too narrow, and can close."], "caution": "The crystal's structure or ground state is in some doubt; see the notes after the results.", "structure": {"cell": {"a": 10.036}, "sites": [["Ag", "24f", 0.3708, 0, 0.25], ["Au", "8a", 0.125, 0.125, 0.125], ["Se", "16e", 0.2675, 0.2675, 0.2675]], "relaxed_in": "r²SCAN", "starting_structure": "a measured one from the Crystallography Open Database"}, "values": {"mean_charges_e": {"Ag": 0.35, "Au": -0.1, "Se": -0.47}, "mean_basin_volumes_Å3": {"Ag": 18.6, "Au": 21.7, "Se": 24.4}}, "ground_state": {"method": "r²SCAN", "program": "our DFT code", "energy_above_hull_meV_per_atom": 0, "magnetic_order": "none"}, "notes_on_the_results": {"notes": ["The remaining notes are on the crystal's structure and ground state.", "The ground state's band edges weren't searched for again with spin–orbit coupling, so its gap with that may be too wide."]}, "run_times": {"this_property": ["Our DFT code, r²SCAN single point with Bader charges (24 atoms, 5×5×5 k-mesh): 54 s on 4 vCPUs (AMD EPYC)."]}}